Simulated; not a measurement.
{"formula": "Ba2RhAgIn6", "space_group": "P-3m1", "property": "plasma frequency and Fermi velocity", "method": {"name": "r²SCAN", "program": "The DFT code and BoltzTraP2 26.3.1", "known_error": "In our tests on 28 metals, its plasma frequencies missed the measured ones by 13% in the median and were mostly too high, most of all in the magnets Fe and FeSn, at 1.7 and 2.6 times the measured."}, "notes": ["BoltzTraP2 interpolated the bands from 677 irreducible k-points. The sums over the Fermi surface are at 300 K, without spin–orbit coupling. The plasma frequency is Drude's, unscreened. All electrons are taken to have one mean free path λ, which isn't calculated. Correlations that make electrons heavier are left out."], "values": {"plasma_frequency_eV": 3.8, "rms_fermi_velocity_1e5_m_per_s": 5.14, "resistivity_times_mean_free_path_1e-16_ohm_m2": 18.5, "lowest_plasma_frequency_eV": 3.17, "highest_plasma_frequency_eV": 4.07, "resistivity_times_mean_free_path_along_best_axis_1e-16_ohm_m2": 16.8, "resistivity_times_mean_free_path_along_worst_axis_1e-16_ohm_m2": 23.0}, "structure": {"cell": {"a": 7.16, "c": 6.163}, "sites": [["Ba", "2d", "1/3", "2/3", 0.2897], ["Rh", "1a", 0, 0, 0], ["Ag", "1b", 0, 0, 0.5], ["In", "6i", 0.1847, 0.8153, 0.7814]], "relaxed_in": "r²SCAN", "starting_structure": "a calculated one from the Alexandria database"}, "ground_state": {"method": "r²SCAN", "program": "dft", "energy_above_hull_meV_per_atom": 120, "magnetic_order": "none"}, "notes_on_the_results": {"notes": ["The plasma frequency is 4.07 eV in the ab plane and 3.17 along c, with a root mean square of 3.80. On their own k-mesh, these sums have 0.57 states per eV and atom at the Fermi level.", "The resistivity times λ is 16.8 × 10⁻¹⁶ Ω m² in the ab plane and 23.0 along c, with a harmonic mean of 18.5."]}, "run_times": {"this_property": ["r²SCAN single point with band energies (10 atoms, 180 k-points, bands at 51 k-points): 18 s on 4 vCPUs (AMD EPYC).", "r²SCAN single point with band energies, 6 runs (10 atoms, 180 k-points): from 13 s (bands at 100 k-points) to 24 s (bands at 677 k-points) on 16 vCPUs (AMD EPYC), summing to 1.9 min.", "BoltzTraP2, band interpolation and Boltzmann transport, 4 runs (10 atoms, 5 bands): from 5 s (51 irreducible k-points) to 7 s (677 irreducible k-points) on 4 vCPUs (AMD EPYC), summing to 23 s.", "Together these used 33 vCPU-minutes."]}}